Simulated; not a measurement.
{"formula": "Ti6TaSn", "space_group": "Amm2", "property": "electric field gradients and quadrupole couplings", "method": {"name": "r²SCAN", "program": "dft", "known_error": "In our tests on 74 crystals, none a known magnet or with a U, 83 quadrupole couplings lay typically 10% from the measured ones, but small ones can be far off, and in four salts with nearly degenerate d orbitals Fe's Mössbauer splittings were mostly 1.6 to 3 times too large."}, "notes": ["The gradients are for atoms at rest. Vzz is the tensor's principal value of largest size. A coupling is the size of eQVzz/h, for the isotope's tabulated quadrupole moment Q (Stone, IAEA, INDC(NDS)-0833, 2021). A site's number counts its element's sites in the structure's order.", "Spin–orbit coupling is left out, which can move the gradients at and beside Ta and Sn. In our tests it moved some heavy elements' by next to nothing, and Bi's in Bi₂Se₃ by over half.", "The gradients are those of the magnetic state, whose order, uneven filling of the orbitals or slight distortion can give a site a gradient or an asymmetry that the structure's symmetry forbids. Where it makes a site's atoms differ, the largest is given. An NQR line leaves out the hyperfine field of that order, which would split it."], "caution": "Some of these results are doubtful; see the notes after them.", "values": {"sites": {"Ti1": {"Vzz_1e21_V_per_m2": -2.2, "asymmetry": 0.5, "Vzz_axis": "along b (towards a neighbouring Ta)", "isotope": "49Ti", "quadrupole_coupling_size_MHz": 13.2, "highest_NQR_line_MHz": 2.75}, "Ti2": {"Vzz_1e21_V_per_m2": 3.12, "asymmetry": 0.56, "Vzz_axis": "along b (towards a neighbouring Sn)", "isotope": "49Ti", "quadrupole_coupling_size_MHz": 18.6, "highest_NQR_line_MHz": 3.86}, "Ti3": {"Vzz_1e21_V_per_m2": -2.23, "asymmetry": 0.98, "isotope": "49Ti", "quadrupole_coupling_size_MHz": 13.3, "highest_NQR_line_MHz": 2.56}, "Ti4": {"Vzz_1e21_V_per_m2": 2.68, "asymmetry": 0.87, "Vzz_axis": "towards a neighbouring Sn", "isotope": "49Ti", "quadrupole_coupling_size_MHz": 16.0, "highest_NQR_line_MHz": 3.15}, "Ta": {"Vzz_1e21_V_per_m2": 10.8, "asymmetry": 0.1, "isotope": "181Ta", "quadrupole_coupling_size_MHz": 832, "highest_NQR_line_MHz": 178}, "Sn": {"Vzz_1e21_V_per_m2": -1.34, "asymmetry": 0.93}}}, "structure": {"cell": {"a": 4.719, "b": 6.017, "c": 10.008}, "sites": [["Ti", "2a", 0, 0, 0], ["Ti", "2b", 0.5, 0, 0.3136], ["Ti", "4d", 0, 0.2458, 0.2467], ["Ti", "4e", 0.5, 0.2467, 0.5614], ["Ta", "2a", 0, 0, 0.4904], ["Sn", "2b", 0.5, 0, 0.8154]], "relaxed_in": "r²SCAN", "starting_structure": "a calculated one from the Alexandria database"}, "ground_state": {"method": "r²SCAN", "program": "dft", "energy_above_hull_meV_per_atom": 104, "magnetic_order": "antiferromagnetic", "kind_of_order_is_decided_in_this_method": false}, "notes_on_the_results": {"notes": ["At Ta and Sn, a coarser mesh of k-points may change the gradient by up to a quarter, or by 0.04 × 10²¹ V/m² where it is small.", "Where the asymmetry is near 1, Vzz's sign and axis say little.", "The remaining notes are on the crystal's structure and ground state.", "The magnetic order is undecided, since the lowest states are too close to rank with confidence. DFT often gives a metal weak moments that the real one lacks, so this one's may not be real."]}, "run_times": {"this_property": ["r²SCAN single point with electric field gradients, 2 runs (16 atoms, spin-polarised): 3.8 min (324 k-points) and 7.5 min (700 k-points) on 16 vCPUs (AMD EPYC)."]}}